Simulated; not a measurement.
{"formula": "ZnIn2TeS3", "space_group": "P2/m", "property": "spin–orbit splittings at the band edges", "method": {"name": "r²SCAN with spin–orbit coupling", "program": "dft", "known_error": "In our tests on 11 semiconductors with no atom heavier than tellurium, r²SCAN's split-off energies were typically 5% under the measured ones (in Carrier and Wei, arXiv:cond-mat/0403409), while its gaps are usually too narrow, and its spin splittings have had only one test against measurement (Sakano et al., arXiv:1205.3005)."}, "notes": ["The bands, and so the gap, were made self-consistent with spin–orbit coupling, with no atom moved.", "The crystal has an inversion, which with time reversal keeps every level twofold, so no band's spins are split.", "Coordinates of k are in the reciprocal axes of the conventional cell.", "The remaining notes are on the crystal's structure and ground state.", "The gap in r²SCAN+rVV10 is typically 20 to 30% too narrow, by our tests.", "With spin–orbit coupling a gap in r²SCAN+rVV10 is usually too narrow, so it needn't be nearer the real one than the gap without."], "caution": "The crystal's structure or ground state is in some doubt; see the notes after the results.", "values": {"r²SCAN_gap_without_the_coupling_eV": 1.3, "r²SCAN_gap_with_the_coupling_eV": 1.19, "valence_top_at": "Γ", "conduction_bottom_at": "Γ", "valence_spin_splitting_meV": 0, "valence_spin_splitting_coefficient_α_eV_Å": 0, "conduction_spin_splitting_meV": 0, "conduction_spin_splitting_coefficient_α_eV_Å": 0}, "structure": {"cell": {"a": 6.845, "b": 4.012, "c": 13.492, "beta": 106.49}, "sites": [["Zn", "2m", 0.1824, 0, 0.7156], ["In", "1a", 0, 0, 0], ["In", "1e", 0.5, 0.5, 0], ["In", "2n", 0.3492, 0.5, 0.3003], ["Te", "2m", 0.2031, 0, 0.3965], ["S", "2m", 0.2736, 0, 0.898], ["S", "2n", 0.2227, 0.5, 0.1046], ["S", "2n", 0.2825, 0.5, 0.6571]], "relaxed_in": "r²SCAN+rVV10", "starting_structure": "a calculated one, made by putting other elements into a structure from the Materials Project or the Crystallography Open Database and relaxing it with the learned potential PET-OMat"}, "ground_state": {"method": "r²SCAN+rVV10", "program": "dft", "energy_above_hull_meV_per_atom": 44, "magnetic_order": "none"}, "notes_on_the_results": {"notes": ["Without the coupling, the valence edge at the zone-boundary point k = (0, 0, 0.5) has three levels within 254 meV. With it, the second pair of levels there lies 78 meV lower than the first, and the third 462 meV lower. The closest fit to one threefold level has a split-off energy of 363 meV. That doesn't count as a value, since without the coupling another level lies only 274 meV beyond them, and may be among those pairs.", "Without the coupling, the conduction edge isn't a threefold level that lies clear of the other bands, so it gets no split-off energy.", "The remaining notes are on the crystal's structure and ground state.", "The crystal's relaxation moved far from the starting structure."]}, "run_times": {"this_property": ["r²SCAN single point (14 atoms, 36 k-points): 7 s on 4 vCPUs (AMD EPYC 9R45).", "r²SCAN single point (14 atoms, 120 k-points): 5 s on 16 vCPUs (AMD EPYC).", "r²SCAN single point with band energies (14 atoms, 36 k-points, bands at 68 k-points): 29 s on 16 vCPUs (Intel Xeon).", "r²SCAN single point with band energies (14 atoms, 36 k-points, bands at 10 k-points): 8 s on 4 vCPUs (AMD EPYC 9R45).", "r²SCAN+SOC single point with band energies (14 atoms, 36 k-points, with a search for the band edges over many further k-points): 15 s on 16 vCPUs (AMD EPYC).", "Together these used 14 vCPU-minutes."]}}